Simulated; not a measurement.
{"material": "amorphous Hf₅₅Ta₄₅ oxide", "nominal_atomic_percent": {"Hf": 17.05, "O": 68.99, "Ta": 13.95}, "how_its_cells_were_made": "The learned potential PET-MAD-S 1.6 cooled 6 melts of about 100 atoms (starting temperature 4400 to 4500 K) at 98 to 99 K/ps, with its pressure corrected to DFT's, to 45% of their starting temperature, and then to 300 K in a few ps. VASP, in r²SCAN+rVV10 without spin, then relaxed each glass's atoms and volume at 0 K. Springs kept the hot anions from pairing. So fast a quench leaves more disorder than a real glass has, and the composition may really crystallise or unmix.", "cell": "Number 6 of 6. One cell's values scatter about the glass's.", "atoms_in_the_cell": {"Hf": 17, "O": 69, "Ta": 14}, "structure": {"method": "A learned potential's quench, last relaxed in r²SCAN+rVV10 by our DFT code.", "cubic_cell_side_angstrom": 10.898, "positions_angstrom": {"Hf": [[0.7, 0.65, 9.57], [6.94, 0.71, 3.94], [9.79, 4.18, 3.05], [9.5, 3.06, 9.65], [6.94, 0.22, 10.31], [5.7, 0.48, 6.95], [1.79, 2.69, 1.35], [9.08, 0.88, 7.31], [9.68, 8.91, 0.39], [8.87, 5.65, 0.18], [9.66, 1.27, 1.38], [2.66, 8.86, 4.65], [6.7, 3.04, 1.68], [4.8, 4.0, 6.03], [3.58, 7.91, 1.13], [6.06, 4.96, 9.48], [0.32, 7.03, 3.02]], "O": [[10.64, 1.95, 8.32], [10.5, 7.41, 7.82], [5.3, 0.23, 5.0], [8.83, 3.63, 1.18], [2.39, 0.59, 8.3], [8.24, 5.68, 6.56], [8.49, 2.86, 7.67], [1.68, 9.07, 6.41], [9.85, 6.17, 4.34], [10.24, 0.31, 3.09], [2.87, 10.89, 4.55], [10.79, 10.59, 0.39], [0.74, 8.93, 3.84], [10.13, 10.48, 8.43], [10.22, 10.7, 5.94], [8.69, 1.31, 10.39], [3.23, 8.01, 8.26], [0.4, 5.2, 6.4], [7.81, 6.35, 9.45], [4.91, 5.17, 4.31], [4.59, 3.61, 9.61], [1.51, 7.37, 1.42], [6.2, 4.48, 7.43], [8.58, 9.11, 9.6], [7.99, 9.8, 3.9], [3.48, 9.24, 2.76], [5.42, 6.81, 8.99], [2.8, 4.15, 5.39], [6.66, 8.26, 7.33], [7.02, 7.29, 3.53], [7.27, 4.64, 3.08], [6.0, 9.29, 10.14], [4.59, 2.17, 7.07], [9.21, 3.56, 4.95], [4.3, 7.93, 5.43], [10.34, 4.83, 9.98], [2.35, 3.32, 7.96], [8.1, 10.25, 1.1], [3.11, 3.6, 2.56], [1.64, 4.52, 0.5], [5.6, 7.73, 1.59], [3.89, 5.74, 7.02], [7.63, 0.91, 5.86], [4.61, 9.74, 7.39], [8.08, 1.83, 2.67], [3.1, 6.67, 10.56], [7.72, 4.0, 9.94], [9.62, 8.5, 2.51], [1.58, 5.9, 8.72], [9.94, 5.83, 1.87], [9.83, 8.35, 5.73], [6.43, 3.13, 5.23], [7.32, 0.34, 8.27], [1.29, 9.47, 9.03], [6.16, 1.76, 0.31], [7.97, 7.62, 0.8], [3.4, 9.53, 10.75], [3.88, 6.19, 2.39], [6.06, 5.0, 0.92], [0.05, 2.63, 2.44], [4.8, 0.6, 9.13], [2.07, 6.88, 4.23], [0.91, 4.93, 3.26], [2.87, 1.05, 2.0], [5.45, 1.85, 2.95], [2.45, 1.85, 10.43], [5.9, 10.22, 2.57], [0.07, 2.2, 0.0], [10.46, 7.2, 10.65]], "Ta": [[2.09, 4.97, 7.23], [9.95, 9.79, 4.15], [3.26, 9.81, 8.93], [5.9, 5.95, 2.74], [7.87, 3.83, 6.2], [4.05, 0.24, 3.13], [7.08, 8.08, 9.17], [9.88, 6.45, 6.19], [0.09, 9.15, 7.31], [4.74, 7.67, 7.22], [1.29, 6.13, 10.62], [2.82, 5.07, 3.65], [7.19, 8.74, 2.26], [3.64, 2.15, 8.97]]}}, "density": {"method": "The volume that VASP's r²SCAN+rVV10 gave after the learned potential's quench.", "known_error": "It was 4% from the measured density (root mean square) in 45 oxide glasses and dense films.", "g_per_cm3": 8.56}, "thermal_conductivity": {"method": "Calculated by the harmonic theory of Allen and Feldman, in r²SCAN+rVV10 without spin, by our plane-wave PAW DFT code. That relaxed the cell's atoms again at its volume, to 0.003 eV/Å, and found its force constants by perturbation theory, at 500 eV and Γ. They were interpolated to 4×4×4 wavevectors, with the long-ranged forces of the Born charges. A mode's diffusivity sums its couplings to the others by the heat flux, and we gave that sum's delta function a Gaussian's standard deviation of 1.1 meV, which is four spacings of the lower half of the modes. The modes have Bose–Einstein statistics, and the structure is frozen at every temperature. Anharmonicity, the long free paths of sound waves, any electrons' heat and a film's interfaces are left out.", "known_error": "It usually reads low, and it failed its check on films. For about 55 bulk oxide glasses at room temperature, it gave a median 0.8 of the measured value, and 0.65 to 1.1 for eight in ten. About a quarter of those were measured as diffusivities, which we multiplied by our own heat capacities. For 19 oxide and nitride films the median was 0.8 too, but that range was 0.5 to 1.6, and it predicted the changes between one laboratory's films no better than assuming none. In–Zn and In–Ga–Zn oxides read 0.45 to 0.75, and no oxide of Hf or Zr could be checked. Other temperatures are nearly unchecked, and the cold values can be much lower still, as Si₃N₄'s was at 100 K.", "at_300_k_w_per_m_k": 0.721, "along_x_y_and_z_at_300_k_w_per_m_k": [0.705, 0.745, 0.713], "by_temperature_w_per_m_k": {"100 K": 0.373, "150 K": 0.499, "200 K": 0.595, "250 K": 0.667, "300 K": 0.721, "400 K": 0.79, "500 K": 0.83, "600 K": 0.855}}, "dielectric_response": {"method": "Perturbation theory in r²SCAN+rVV10 by our DFT code, on a shifted 2×2×2 mesh, with the ions' part from the harmonic modes at Γ. One soft mode can dominate that part in a cell.", "known_error": "These weren't themselves checked against measurements. In 356 oxide cells both constants were a median 2% above those of a method in VASP, whose static constant erred by about 25% against measured oxides. That one was 1.6 to 1.8 times too high for five of nine films with much La or Zr, and only 0.4 to 0.6 of the four highest measured constants, those of Nb₂O₅, SrTa₂O₆, LaLuO₃ and a bismuth borate.", "electronic_dielectric_constant": 4.32, "static_dielectric_constant": 19.6, "mean_born_charges_e": {"Hf": 5.14, "O": -2.43, "Ta": 5.72}}, "run_times": ["r²SCAN+rVV10 relaxation, perturbation theory with a field and Allen–Feldman sums in our DFT code (100 atoms): 799 s on 16 vCPUs (AMD EPYC)."]}